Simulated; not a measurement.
{"formula": "AsTeSe2", "space_group": "P1", "property": "spontaneous polarisation and its reversal", "method": {"name": "r²SCAN+rVV10, with a search for a non-polar structure from which the Berry phase could be followed, at 0 K", "program": "The DFT code, with our own scripts for that search", "known_error": "The error of these figures isn't known, since our tests against measurement counted no such run."}, "notes": ["References were sought only in the crystal's primitive cell. An antipolar order that needs a larger cell wasn't tried, and could lie far lower, even below the crystal.", "The search can miss a real ferroelectric, as in our tests it did NaNO₂, which reverses by turning its groups.", "The values leave out spin–orbit coupling.", "The remaining notes are on the crystal's structure and ground state.", "Without spin–orbit coupling, a narrow gap in r²SCAN+rVV10 of a compound of Sb, Te, Hg or Tl can be too wide as well as too narrow."], "caution": "Some of these results are doubtful; see the notes after them.", "structure": {"cell": {"a": 4.731, "b": 6.494, "c": 9.32, "alpha": 83.84, "beta": 103.87, "gamma": 113.53}, "sites": [["As", "1a", 0, 0, 0], ["As", "1a", 0.3457, 0.4919, 0.7896], ["Te", "1a", 0.1882, 0.0903, 0.4046], ["Te", "1a", 0.127, 0.4928, 0.3755], ["Se", "1a", -0.1098, 0.4771, 0.5986], ["Se", "1a", 0.0659, 0.3917, -0.0098], ["Se", "1a", 0.5315, 0.8936, 0.8015], ["Se", "1a", 0.7211, 0.8827, 0.1993]], "relaxed_in": "r²SCAN+rVV10", "starting_structure": "a calculated one from the Alexandria database"}, "values": {"spontaneous_polarisation_μC_per_cm2": null, "switching_barrier_upper_bound_meV_per_atom": null, "polar_well_depth_upper_bound_meV_per_atom": null, "ideal_switching_field_upper_bound_MV_per_cm": null}, "ground_state": {"method": "r²SCAN+rVV10", "program": "dft", "energy_above_hull_meV_per_atom": 67, "magnetic_order": "none"}, "notes_on_the_results": {"notes": ["This run failed a check, so its figures are only in these notes, as calculated, and aren't given as values. The non-polar structure that was found is so distant that, without a firm path to it, it says little of the polar well.", "No polarisation or barrier is given. The reference is a non-polar structure halfway to the reversed crystal, but it has no gap, or one under 0.15 eV, in r²SCAN+rVV10 (whose gaps are usually too narrow). Each atom is taken straight to a nearby place of its kind in the reversed copy, so routes on which a group turns far, and most on which layers slide, aren't tried.", "Relaxed with its symmetry held, the reference has space group P-1, and came out 28.8 meV per atom above the crystal.", "With its own axes and origin, it has a = 4.637 Å, b = 5.737 Å, c = 9.436 Å, alpha = 95.23°, beta = 95.34° and gamma = 92.63°, with As at 2i (0.0865, 0.2937, 0.3735), Te at 2i (0.0802, 0.7477, 0.0278), Se at 2i (0.192, 0.7218, 0.4232) and Se at 2i (0.3331, 0.7391, 0.7995).", "Another reference, in space group P-1, lies 61.6 meV per atom above the crystal. It gives no polarisation, since it has no gap, or one under 0.15 eV, in r²SCAN+rVV10 (whose gaps are usually too narrow).", "The search found only far references, which take a large shear, or a shift of over 1.2 Å for some atom or 0.56 Å as a root mean square. A real crystal may well not switch by so long a route.", "Of three far references that were found, DFT was given only the nearest two.", "The remaining notes are on the crystal's structure and ground state.", "The crystal's relaxation moved far from the starting structure."]}, "run_times": {"this_property": ["The learned potential PET-OMat, screening of polarisation-switching paths (8 atoms, 3 paths): 23 s on 4 vCPUs (AMD EPYC).", "r²SCAN+rVV10 relaxation, 6 runs (8 atoms): from 13 s (160 k-points, 2 steps) to 91 s (432 k-points, 10 steps) on 16 vCPUs (AMD EPYC), summing to 4.6 min.", "r²SCAN+rVV10 single point with band energies, 3 runs (8 atoms, 108 k-points): from 8 s (bands at 15 k-points) to 15 s (bands at 51 k-points) on 16 vCPUs (AMD EPYC), summing to 38 s.", "Together these used 85 vCPU-minutes."]}}